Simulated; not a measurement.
{"subject": "α-Ga₂O₃ with Cl on 2.08% of the O sites (1.3×10²¹ cm⁻³)", "series": ["Dopants on 2.08% of the O sites of α-Ga₂O₃ (1.3×10²¹ cm⁻³)", "Cl on O in α-Ga₂O₃"], "host": {"name": "α-Ga₂O₃", "space_group": "R-3c", "conventional_vectors_ang": {"a": [4.986, 0.0, 0.0], "b": [-2.493, 4.318, 0.0], "c": [0.0, 0.0, 13.444]}, "about": "Its lattice was relaxed beforehand in our DFT code, with r²SCAN.", "conduction_edge_at": "Γ", "valence_edge_at": "0.45 of the way from Γ to X"}, "cell": {"about": "One neutral dopant in a periodic cell with the undoped lattice, so the dopants form an ordered array, all of them substitutional, with no pairs, clusters or compensating defects. It doesn't show whether so much can be dissolved, or how much of it would be active in a real sample. In particular, one neutral dopant can't form a negative DX centre by taking another's electron.", "formula": "Ga32O47Cl", "nearest_dopants_apart_ang": 10.0, "vectors_ang": [[4.986, 8.635, 0.0], [4.986, -8.635, 0.0], [-4.986, -2.878, -8.962]]}, "structure": {"method": "r²SCAN in VASP 6.6.1 (our patched build), on a k-mesh of 3×3×3, through Γ, with our own optimiser. PBEsol first relaxed 6 starts with no symmetry in a cell of 80 atoms: the dopant on its site, with its neighbours moved out or in, with a bond broken in either of two ways, and shaken. r²SCAN then relaxed the lowest few there, each with the symmetry that it nearly had, and the best once more with no symmetry and a bond stretched. A form with less symmetry is taken only if it's lower by about 0.03 eV. In r²SCAN, a dopant whose valence differs from the replaced atom's began with a moment, and unless one is given lost it, or was lower without it. A hybrid's own relaxation, which wasn't run, might trap a carrier that this leaves free.", "site": "O site, beside 4 Ga", "point_group": "2", "keeps_the_site's_symmetry": true, "dopant's_move_ang": 0.17, "bonds_ang": ["Ga 2.213", "Ga 2.213", "Ga 2.372", "Ga 2.372"], "the_replaced_atom's_bonds_ang": ["Ga 1.927", "Ga 1.927", "Ga 2.071", "Ga 2.071"], "atoms_near_the_dopant_ang": ["Cl 0.000 0.000 0.000", "Ga 0.993 -1.700 1.012", "Ga 0.993 1.700 -1.012", "Ga -1.793 0.049 -1.552", "Ga -1.793 -0.049 1.552", "O -2.436 1.282 -0.018", "O -2.436 -1.282 0.018", "O -0.686 1.464 -2.270", "O -0.686 -1.464 2.269", "O 1.609 0.188 -2.290", "O 1.609 -0.188 2.290", "O -0.933 -1.529 -2.235", "O -0.934 1.529 2.235", "O 2.590 -1.341 0.038", "O 2.590 1.341 -0.038", "O 0.073 -3.044 0.033", "O 0.073 3.044 -0.033", "Ga -1.658 -2.851 -0.799", "Ga -1.658 2.851 0.799", "Ga 0.815 -1.415 -3.050", "Ga 0.815 1.415 3.050", "Ga 3.328 0.005 -1.426", "Ga 3.328 -0.005 1.426", "O 1.783 -2.856 -2.220", "O 1.783 2.856 2.220", "O 1.581 2.886 -2.333", "O 1.581 -2.886 2.333", "Ga 0.819 -1.432 3.746", "Ga 0.819 1.432 -3.746", "O -3.492 0.140 -2.275", "O -3.492 -0.140 2.275"]}, "lattice_strain": {"method": "r²SCAN in VASP 6.6.1 (our patched build): the doped cell's stress, less the undoped cell's and corrected for the plane waves' cutoff and the forces left on its atoms, over the host's stiffness. This is the strain that would free the cell, to first order, averaged over the dopant's orientations. It includes the free carriers' own effect. The bands below are at the undoped lattice, and the gap's further change is the undoped host's under this strain, in r²SCAN.", "known_error": "Against measured lattices, for 17 dopants in Si, Ge, diamond, GaAs, GaSb and two oxides, the median error in the strain over the dopants' density was 0.25 Å³, or 9%, with every sign right, which passed our check. In those oxides, Nb's in SrTiO₃ was 1% too large, and Sn's in In₂O₃ 37% too small. It has no layered host.", "mean_linear_strain_percent": 0.772, "by_axis_percent": {"across c": 0.75, "along c": 0.816}, "linear_strain_over_the_dopants'_density_ang3": 5.96, "gap's_further_change_eV": -0.258}, "bands": {"method": "Each method is a self-consistent run in VASP 6.6.1 (our patched build) on the structure above, with a Gaussian smearing of 0.08 eV and no spin–orbit coupling. Our own script unfolds its orbitals by projecting them on the host's Bloch states. A doped cell's band edge is where most of the weight of the host's edge state has gone, so the dopant's own states may lie in the gap beyond it. Where the dopant splits degenerate states, an edge or valley is the mean of those that fold onto one k-point of the cell. Changes are from the same cell with no dopant, and an edge's own shift is against the mean potential at the cores of the host's atoms beyond the dopant's neighbours. A share on an atom is that of the weight within all the atoms' spheres. Carriers count as free where over half of their orbital (or 35%, if that gives a whole number of them) lies on the host's few states nearest the edge, or nearly all on its nearest dozen, and the edge itself holds some. Two filled orbitals that share one such state evenly count as one. The plane waves reach 430 eV, with the PAW files Cl_GW, Ga_d_GW and O_GW. The undoped host's Fermi surface for that many carriers comes from fine k-meshes of its primitive cell, in the same method, at 0 K, and gives the rigid bands' values. The unfolded band's shift and slope at one pair of k-points then give the values with the dopant, and those with the same carriers in a uniform background in its place. Those points lie away from the array's Bragg planes, on HSE06's surface for the nearest of 0.5, 1, 2 or 3 carriers in the cell. An ordered array also slows an orbital just by mixing in the host's states that it folds nearby, as a random alloy wouldn't. So the slope is divided by that which the same mixture of up to 14 of the nearest would have in the rigid bands. The Fermi level and the edges keep the array's repulsion between those states, except among nearly level ones, whose mean is taken. The optical mass is ne²/ε₀ωp², with ωp unscreened, so a measured plasma edge lies lower by about √ε∞. It has no enhancement by phonons. None of these functionals has the carriers' dynamical screening, which narrows a real doped crystal's gap, and only the hybrid has part of their exchange. The array folds host states near the conduction edge onto each other, and the dopant's self-consistent potential mixes them. The scattering potential is the root-mean-square matrix element between those that first become nearly level, about 1.31 eV from the edge and 0.70 Å⁻¹ apart, times the cell's volume. Where a second band is nearly level at the same wavevector, the mean includes the element with it too, which may be zero by symmetry. In the Born approximation the rate of scattering between them goes as its square. It isn't a mobility, and says nothing of scattering between other states. It's left out where the dopant mixes them strongly with further levels.", "known_error": "The masses missed our check against measured plasma energies: for 10 pairs of host and dopant, HSE06's median error was 32%, and the meta-GGAs' 19 to 34%. In HSE06, Mo in In₂O₃ got no mass, and counts as a miss. P in Ge was within 1%, Sn in In₂O₃ about 10% too light, C in GaAs 45% too heavy, and Nb in SrTiO₃ 65% too light. Two labs' masses for Al in ZnO themselves differ by a factor of 1.8. The rise of the absorption edge, or of the Fermi level over the valence edge, missed our check: for 10 donors in oxides and GaN, HSE06's was always above the measured one, by a median of 0.24 eV, or 82%, and the meta-GGAs' by 0.23 to 0.29 eV. It had the right order in 39 of the 41 pairs of one lab's samples that differ by over 0.05 eV. The gap's narrowing by carriers missed our check: for Si in β-Ga₂O₃ and Zn in GaAs, HSE06 gave only about 12% of that inferred from measurements, and the meta-GGAs about 5%. In our tests on F in ZnO and Al in Si, a cutoff of 620 eV with finer grids moved the meta-GGAs' change of gap, Fermi level and mass by at most 1%. For Al in 54 atoms of Si, a finer k-mesh moved HSE06's by 3%, 1% and under 1%. The array's shape matters. For 147 dopants in two shapes of cell, scaled to one concentration, r²SCAN's change of gap differed by a median of 0.012 eV (28% of it), and for one in ten by over 0.04 eV, or more than its own size. Between two shapes of cell, for 120 donors and acceptors in r²SCAN, the dopant's effect on the Fermi level differed by a median of 0.006 eV (2% of its depth), and for one in ten by over 0.04 eV (9%). Its effect on the mass differed by under 4% of the mass for nine in ten. ", "HSE06, a screened hybrid": {"k_mesh": "2×2×2, shifted off Γ", "spin": "It was run without spin.", "outcome": "Each dopant gives 1 free electron to the host's conduction band, or 1.3×10²¹ cm⁻³.", "undoped_gap_eV": 4.616, "gap_change_eV": -0.093, "conduction_edge": {"shift_eV": -0.113, "weight_kept_percent": 98, "on_the_dopant_percent": 0.9}, "valence_edge": {"shift_eV": -0.02, "weight_kept_percent": 96, "on_the_dopant_percent": 2.5}, "free_electrons": {"with_the_dopant": {"fermi_level_above_the_conduction_edge_eV": 1.323, "fermi_level_above_the_valence_edge_eV": 5.846, "optical_mass_in_electron_masses": 0.414, "unscreened_plasma_energy_eV": 2.08}, "undoped_in_a_uniform_background": {"gap_change_eV": -0.138, "fermi_level_above_the_conduction_edge_eV": 1.335, "optical_mass_in_electron_masses": 0.411, "unscreened_plasma_energy_eV": 2.09}, "undoped_with_rigid_bands": {"fermi_level_above_the_conduction_edge_eV": 1.294, "optical_mass_in_electron_masses": 0.422, "optical_mass_by_axis": {"across c": 0.414, "along c": 0.439}, "unscreened_plasma_energy_eV": 2.06, "states_at_the_fermi_level_per_eV_cm3": 1.9e+21}}, "band_at_the_fermi_surface": {"slope_over_the_undoped_band's": 1.02, "with_only_the_seven_nearest_put_down_to_the_array": 1.02, "with_the_array's_own_slowing": 1.02, "weight_kept_percent": 98, "on_the_dopant_percent": 1.0, "mostly_in_its_shell": "s", "on_the_replaced_atom_when_undoped_percent": 1.0}, "scattering_potential_for_electrons_eV_ang3": 2.0}, "r²SCAN, a meta-GGA": {"k_mesh": "3×3×3, through Γ", "spin": "It was run without spin.", "outcome": "Each dopant gives 1 free electron to the host's conduction band, or 1.3×10²¹ cm⁻³.", "undoped_gap_eV": 3.513, "gap_change_eV": 0.029, "conduction_edge": {"shift_eV": 0.008, "weight_kept_percent": 98, "on_the_dopant_percent": 0.9}, "valence_edge": {"shift_eV": -0.02, "weight_kept_percent": 96, "on_the_dopant_percent": 1.9}, "free_electrons": {"with_the_dopant": {"fermi_level_above_the_conduction_edge_eV": 1.272, "fermi_level_above_the_valence_edge_eV": 4.814, "optical_mass_in_electron_masses": 0.44, "unscreened_plasma_energy_eV": 2.01}, "undoped_in_a_uniform_background": {"gap_change_eV": -0.018, "fermi_level_above_the_conduction_edge_eV": 1.284, "optical_mass_in_electron_masses": 0.437, "unscreened_plasma_energy_eV": 2.02}, "undoped_with_rigid_bands": {"fermi_level_above_the_conduction_edge_eV": 1.28, "optical_mass_in_electron_masses": 0.438, "optical_mass_by_axis": {"across c": 0.43, "along c": 0.454}, "unscreened_plasma_energy_eV": 2.02, "states_at_the_fermi_level_per_eV_cm3": 2e+21}, "rigid_bands'_change_with_spin_orbit_coupling": {"fermi_level's_depth_eV": 0.0, "optical_mass_percent": 0}}, "band_at_the_fermi_surface": {"slope_over_the_undoped_band's": 0.99, "with_only_the_seven_nearest_put_down_to_the_array": 0.99, "with_the_array's_own_slowing": 0.99, "weight_kept_percent": 98, "on_the_dopant_percent": 1.0, "mostly_in_its_shell": "s", "on_the_replaced_atom_when_undoped_percent": 1.0}}, "TASK, a meta-GGA made for band gaps": {"k_mesh": "3×3×3, through Γ", "spin": "It was run without spin.", "outcome": "Each dopant gives 1 free electron to the host's conduction band, or 1.3×10²¹ cm⁻³.", "undoped_gap_eV": 4.579, "gap_change_eV": 0.003, "conduction_edge": {"shift_eV": -0.016, "weight_kept_percent": 98, "on_the_dopant_percent": 0.9}, "valence_edge": {"shift_eV": -0.019, "weight_kept_percent": 96, "on_the_dopant_percent": 1.7}, "free_electrons": {"with_the_dopant": {"fermi_level_above_the_conduction_edge_eV": 1.203, "fermi_level_above_the_valence_edge_eV": 5.784, "optical_mass_in_electron_masses": 0.449, "unscreened_plasma_energy_eV": 2.0}, "undoped_in_a_uniform_background": {"gap_change_eV": -0.036, "fermi_level_above_the_conduction_edge_eV": 1.214, "optical_mass_in_electron_masses": 0.445, "unscreened_plasma_energy_eV": 2.0}, "undoped_with_rigid_bands": {"fermi_level_above_the_conduction_edge_eV": 1.208, "optical_mass_in_electron_masses": 0.446, "optical_mass_by_axis": {"across c": 0.438, "along c": 0.465}, "unscreened_plasma_energy_eV": 2.0, "states_at_the_fermi_level_per_eV_cm3": 2e+21}}, "band_at_the_fermi_surface": {"slope_over_the_undoped_band's": 0.99, "with_only_the_seven_nearest_put_down_to_the_array": 0.99, "with_the_array's_own_slowing": 0.99, "weight_kept_percent": 98, "on_the_dopant_percent": 1.0, "mostly_in_its_shell": "s", "on_the_replaced_atom_when_undoped_percent": 1.0}, "scattering_potential_for_electrons_eV_ang3": 2.0}, "LAK, a meta-GGA made for gaps and bonding": {"k_mesh": "3×3×3, through Γ", "spin": "It was run without spin.", "outcome": "Each dopant gives 1 free electron to the host's conduction band, or 1.3×10²¹ cm⁻³.", "undoped_gap_eV": 3.834, "gap_change_eV": 0.039, "conduction_edge": {"shift_eV": 0.015, "weight_kept_percent": 98, "on_the_dopant_percent": 0.9}, "valence_edge": {"shift_eV": -0.024, "weight_kept_percent": 96, "on_the_dopant_percent": 1.5}, "free_electrons": {"with_the_dopant": {"fermi_level_above_the_conduction_edge_eV": 1.248, "fermi_level_above_the_valence_edge_eV": 5.121, "optical_mass_in_electron_masses": 0.441, "unscreened_plasma_energy_eV": 2.01}, "undoped_in_a_uniform_background": {"gap_change_eV": -0.014, "fermi_level_above_the_conduction_edge_eV": 1.261, "optical_mass_in_electron_masses": 0.437, "unscreened_plasma_energy_eV": 2.02}, "undoped_with_rigid_bands": {"fermi_level_above_the_conduction_edge_eV": 1.258, "optical_mass_in_electron_masses": 0.438, "optical_mass_by_axis": {"across c": 0.43, "along c": 0.455}, "unscreened_plasma_energy_eV": 2.02, "states_at_the_fermi_level_per_eV_cm3": 2e+21}}, "band_at_the_fermi_surface": {"slope_over_the_undoped_band's": 0.99, "with_only_the_seven_nearest_put_down_to_the_array": 0.99, "with_the_array's_own_slowing": 0.99, "weight_kept_percent": 98, "on_the_dopant_percent": 1.0, "mostly_in_its_shell": "s", "on_the_replaced_atom_when_undoped_percent": 1.0}, "scattering_potential_for_electrons_eV_ang3": 2.0}, "agreement": "The methods agree on the number of free carriers. At the undoped lattice the gap narrows in HSE06, and widens in r²SCAN and LAK, and changes by no more than 0.01 eV in TASK. Against the rigid bands', the optical mass changes by no more than 8% in HSE06, r²SCAN, TASK and LAK."}, "run_times": ["PBEsol relaxation of a doped cell in VASP, 6 runs (80 atoms): 215 to 499 s each on 8 vCPUs (AMD EPYC, Intel Xeon).", "r²SCAN relaxation of a doped cell in VASP, 2 runs (80 atoms): 2,513 to 3,522 s each on 32 vCPUs (AMD EPYC).", "r²SCAN bands of the doped cell in VASP (80 atoms): 1,163 s on 32 vCPUs (Intel Xeon).", "r²SCAN bands of the undoped cell in VASP (80 atoms): 609 s on 32 vCPUs (AMD EPYC).", "r²SCAN bands of the undoped cell with carriers in a uniform background in VASP (80 atoms): 519 s on 32 vCPUs (Intel Xeon).", "TASK bands of the doped cell in VASP (80 atoms): 1,201 s on 32 vCPUs (AMD EPYC).", "TASK bands of the undoped cell in VASP (80 atoms): 518 s on 32 vCPUs (AMD EPYC).", "TASK bands of the undoped cell with carriers in a uniform background in VASP (80 atoms): 908 s on 32 vCPUs (AMD EPYC).", "LAK bands of the doped cell in VASP (80 atoms): 1,023 s on 32 vCPUs (Intel Xeon).", "LAK bands of the undoped cell in VASP (80 atoms): 775 s on 32 vCPUs (Intel Xeon).", "LAK bands of the undoped cell with carriers in a uniform background in VASP (80 atoms): 551 s on 32 vCPUs (AMD EPYC).", "HSE06 bands of the doped cell in VASP (80 atoms): 8,418 s on 32 vCPUs (Intel Xeon).", "HSE06 bands of the undoped cell in VASP (80 atoms): 6,828 s on 32 vCPUs (AMD EPYC).", "HSE06 bands of the undoped cell with carriers in a uniform background in VASP (80 atoms): 6,782 s on 32 vCPUs (Intel Xeon).", "r²SCAN stress of the doped cell in VASP (80 atoms): 1,958 s on 16 vCPUs (AMD EPYC).", "r²SCAN stress of the undoped cell in VASP (80 atoms): 972 s on 16 vCPUs (AMD EPYC)."]}